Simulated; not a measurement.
{"formula": "BaS4O13", "space_group": "C2/c", "property": "Seebeck coefficient against doping and temperature", "of": {"carriers": "holes"}, "method": {"name": "Boltzmann equation at a constant relaxation time, on HSE06's bands with spin–orbit coupling, as our own script fitted them to its levels and r²SCAN's", "program": "The DFT code and BoltzTraP2 26.3.1", "known_error": "In our only tests with gaps over 1 eV in r²SCAN, on three oxides and TiCoSb, whose gaps reach 2.2 eV, it fell short of all 14 measured coefficients, typically by a third. Our checks add no k-points between the lines that a note describes, so a value can occasionally be off by several times what they show, above all where many bands cross near an edge, as in a supercell."}, "notes": ["Each mass is that of one parabolic band with as many holes and the same conductivity or Seebeck coefficient.", "The values without an axis are for grains of all orientations side by side. In so low a symmetry the axes are the conductivity's principal ones, which are found anew at each doping and temperature.", "While one sign of carrier conducts, the coefficient depends on how the relaxation time changes with energy, and not on its length. The second set of values has scattering in proportion to the density of states, which in doped crystals missed measurements by more, nearly always falling short, and sometimes had the wrong sign.", "Doping only moves the Fermi level in the static crystal's bands, which is crude at 10²¹ per cm³. Phonon drag and polarons are left out, and whether the crystal can be so doped or so heated isn't calculated.", "The remaining notes are on the crystal's structure and ground state.", "The gap in r²SCAN is typically 20 to 30% too narrow, by our tests."], "caution": "Some of these results are doubtful; see the notes after them.", "structure": {"cell": {"a": 9.312, "b": 11.847, "c": 9.63, "beta": 98.3}, "sites": [["Ba", "4e", 0, 0.1968, 0.25], ["S", "8f", 0.0964, 0.3274, 0.8821], ["S", "8f", 0.243, 0.0446, 0.5755], ["O", "4e", 0, 0.6092, 0.25], ["O", "8f", 0.0024, 0.2603, 0.9527], ["O", "8f", 0.1292, 0.0152, 0.1293], ["O", "8f", 0.1399, 0.4313, 0.9713], ["O", "8f", 0.157, 0.3938, 0.3257], ["O", "8f", 0.2097, 0.0919, 0.4377], ["O", "8f", 0.2152, 0.2743, 0.8302]], "relaxed_in": "r²SCAN", "starting_structure": "a calculated one from the Materials Project"}, "values": {"net_doping_per_cm3": [1e+18, 1e+19, 1e+20, 1e+21], "seebeck_coefficient_microvolt_per_K": {"300 K": [792, 594, 395, 194], "600 K": [825, 626, 428, 226], "900 K": [834, 636, 437, 235]}, "seebeck_coefficient_with_scattering_by_density_of_states_microvolt_per_K": {"300 K": [791, 592, 394, 195], "600 K": [842, 644, 445, 246], "900 K": [856, 657, 458, 258]}, "seebeck_coefficient_by_axis_microvolt_per_K": {"best conducting": {"300 K": [791, 592, 393, 191], "600 K": [818, 620, 421, 219], "900 K": [828, 629, 430, 228]}, "second": {"300 K": [792, 594, 396, 198], "600 K": [842, 644, 445, 246], "900 K": [851, 652, 454, 252]}, "third": {"300 K": [812, 614, 416, 222], "600 K": [868, 670, 472, 273], "900 K": [872, 674, 475, 273]}}, "conductivity_over_relaxation_time_1e18_per_ohm_m_s": {"300 K": [0.0015, 0.015, 0.15, 1.4], "600 K": [0.00098, 0.0098, 0.098, 0.92], "900 K": [0.00075, 0.0075, 0.074, 0.7]}, "conductivity_over_relaxation_time_by_axis_1e18_per_ohm_m_s": {"best conducting": {"300 K": [0.0037, 0.037, 0.36, 3.4], "600 K": [0.0024, 0.024, 0.24, 2.2], "900 K": [0.0017, 0.017, 0.17, 1.6]}, "second": {"300 K": [0.0005, 0.005, 0.049, 0.46], "600 K": [0.00037, 0.0037, 0.036, 0.35], "900 K": [0.0003, 0.003, 0.03, 0.29]}, "third": {"300 K": [0.00023, 0.0023, 0.023, 0.22], "600 K": [0.00021, 0.0021, 0.021, 0.2], "900 K": [0.00019, 0.0019, 0.019, 0.19]}}, "fermi_level_below_the_valence_band_top_eV": {"300 K": [-0.2, -0.14, -0.08, -0.01], "600 K": [-0.43, -0.31, -0.19, -0.07], "900 K": [-0.67, -0.49, -0.31, -0.13]}, "conductivity_mass_in_electron_masses": {"300 K": [19, 19, 19, 21], "600 K": [29, 29, 29, 31], "900 K": [38, 38, 38, 40]}, "seebeck_mass_in_electron_masses": {"300 K": [10, 10, 10, 9.1], "600 K": [6.5, 6.5, 6.5, 6.0], "900 K": [4.7, 4.7, 4.6, 4.3]}, "highest_power_factor_over_relaxation_time_1e10_W_per_m_K2_s": {"300 K": 5.1, "600 K": 4.7, "900 K": 3.9}, "doping_at_that_power_factor_per_cm3": {"300 K": 1e+21, "600 K": 1e+21, "900 K": 1e+21}, "seebeck_coefficient_at_that_power_factor_microvolt_per_K": {"300 K": 194, "600 K": 226, "900 K": 235}, "gap_of_these_bands_eV": 7.04}, "ground_state": {"method": "r²SCAN", "program": "dft", "energy_above_hull_meV_per_atom": 0, "magnetic_order": "none"}, "notes_on_the_results": {"notes": ["The holes are so heavy that they may hop rather than move in bands, which the calculation assumes.", "The bands are r²SCAN's, corrected by a fit to HSE06's own levels at 35 k-points. Near the edges the fit misses a point that is left out of it by about 1 meV, on average.", "The bands have a gap of 7.04 eV, against a gap of 5.73 eV in r²SCAN with spin–orbit coupling.", "Within 0.3 eV of their top, the valence bands have maxima at the zone-boundary point k = (0.5, 0.5, 0) (one valley), at Γ (one valley, 0.03 eV lower), at the zone-boundary point k = (0.5, 0.5, −0.5) (one valley, 0.08 eV lower) and at the zone-boundary point k = (0, 1, 0.5) (one valley, 0.10 eV lower). Here k is in the reciprocal axes of the conventional cell. Valleys with a barrier of under 15 meV between them count as one. Where two bands cross, the interpolation can make the crossing look like a valley.", "The sums count the calculated bands' states within 1.2 eV of the band edges, with BoltzTraP2's limit on the Fermi function's argument (fd._FD_XMAX) set to 60. For the second set, our script finds the mean squared velocity at each energy in bins of 0.005 meV, on up to eight randomly shifted k-meshes.", "BoltzTraP2 interpolated the bands from 234 k-points that symmetry leaves distinct, and misses further points near the edges by about 1 meV. The crystal's lattice planes lie up to 9.5 Å apart, so each k-point near a band edge was put on a line of 12 across the zone, at right angles to those planes. As a check, the sums were repeated with lines of half as many, and with a Fourier series that is smoother from one line to the next, each time with other random shifts. That changes the given tables of Seebeck coefficients and conductivities by 5% or less, with a coefficient's size taken as at least 86 μV/K and at most 500.", "The highest power factor is sought among the dopings of 10¹⁷ to 10²¹ per cm³ that give the coefficient the carriers' own sign, and leave the Fermi level within 0.5 eV of the gap. At 300, 600 and 900 K it is still rising at one of those limits."]}, "run_times": {"this_property": ["r²SCAN+SOC single point with band energies, 5 runs (36 atoms, 18 k-points): from 16 s (bands at 5 k-points) to 91 s (bands at 67 k-points) on 16 vCPUs, summing to 3.5 min.", "Gaussian-process model of a hybrid's correction to the bands, 3 runs: 1 to 2 s each on 4 vCPUs, summing to 5 s.", "HSE06+SOC single point with band energies, 4 runs (36 atoms, 8 k-points, light settings): from 76 s (bands at 6 k-points) to 2.3 min (bands at 9 k-points) on 32 vCPUs (AMD EPYC), summing to 6.6 min.", "r²SCAN+SOC single point with band energies, 3 runs (36 atoms, 18 k-points, bands at 57 k-points): 91 s to 5.8 min each on 16 vCPUs (Intel Xeon), summing to 9.0 min.", "BoltzTraP2, band interpolation and Boltzmann transport, 3 runs (36 atoms, 20 bands): from 17 s (234 irreducible k-points) to 23 s (129 irreducible k-points) on 4 vCPUs (AMD EPYC), summing to 62 s.", "BoltzTraP2, band interpolation and search for valleys (36 atoms, 20 bands, 69 irreducible k-points): 2 s on 4 vCPUs (AMD EPYC).", "Together these used 6.9 vCPU-hours."]}}